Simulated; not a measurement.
{"formula": "SmCo3Ga2", "space_group": "P6/mmm", "property": "a calculation that gave no result", "of": {"calculation": "the vibrations' shifts with pressure"}, "method": {"name": "the vibrations' shifts with pressure, for the crystal as relaxed in r²SCAN", "program": "our DFT code"}, "notes": ["The remaining notes are on the crystal's structure and ground state.", "Sm is calculated as trivalent, with its 4f electrons held in the core, so their moment and levels are left out. Its PAW file is pslibrary's, regenerated with an added f projector that was set by agreement with VASP.", "r²SCAN puts the magnetic metals Cr, Fe and Co too low in energy beside many of their compounds, so one that has been made can seem unstable, most of all where that element is among its competing phases.", "r²SCAN can give a metal moments that are too large, or that the real one lacks, and can choose the wrong order."], "structure": {"cell": {"a": 8.85, "c": 4.004}, "sites": [["Sm", "1a", 0, 0, 0], ["Sm", "2d", "1/3", "2/3", 0.5], ["Co", "3f", 0.5, 0, 0], ["Co", "6l", 0.184, 0.368, 0], ["Ga", "6k", 0.307, 0, 0.5]], "relaxed_in": "r²SCAN", "starting_structure": "a calculated one from the Materials Project"}, "ground_state": {"method": "r²SCAN", "program": "our DFT code", "energy_above_hull_meV_per_atom": 113, "magnetic_order_without_4f_moments": "antiferromagnetic"}, "notes_on_the_results": {"notes": ["It was stopped before it finished.", "The remaining notes are on the crystal's structure and ground state.", "Another structure of this formula, one built by analogy with a form of CeCo₃Ga₂, in space group P-62m, lies 20 meV per atom below the crystal."]}, "run_times": {"this_calculation": ["Our DFT code, r²SCAN relaxation in a fixed cell, 5 runs (36 atoms, 6×6×6 k-mesh, spin-polarised): from 55 s (2 steps) to 4.1 min (3 steps) on 16 vCPUs, summing to 12 min.", "Our DFT code, r²SCAN finite-difference Γ-point phonons with their ground state, 2 runs (36 atoms, 6×6×6 k-mesh, spin-polarised): 7.1 to 7.9 h each on 16 vCPUs (Intel Xeon).", "Our DFT code, r²SCAN finite-difference Γ-point phonons with their ground state, unfinished (36 atoms, 6×6×6 k-mesh, spin-polarised): 10 h on 16 vCPUs (Intel Xeon).", "Together these used 404 vCPU-hours."]}}